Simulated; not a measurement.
{"series": "cyclo[CH(SiI)CHCHCHCH]*, on the clean faces of conductors", "what_changes": "the face", "about": "These values are gathered from the members' own records, and the series may have further members that aren't given here. A pair of members is compared in the methods that have both. The methods disagree on it if two put it in opposite orders, each by more than any stated margin, and it's otherwise too close to tell if one is within that margin. Signs are counted likewise. A percentage is null where the mean size is within the margin. Agreement between methods doesn't show that they're right.", "quantities": [{"quantity": "the energy of HI(g) + SiH4(g) + 5 CH4(g) → cyclo[CH(SiI)CHCHCHCH]* + 10 H2(g), in eV", "methods_and_checks": ["Plane-wave PAW DFT. rev-vdW-DF2 made the structures and vibrations, from starts that learned potentials proposed, and r²SCAN+rVV10, optB88-vdW and RPBE are single points on those structures. optB88-vdW is close kin to rev-vdW-DF2, so their agreement shows little, and RPBE has no dispersion, so it binds large fragments too weakly. A star marks what is adsorbed. Each fragment is alone in its cell on a clean face, where a film that grows is crowded and rough. Energies are electronic, with no zero-point energy unless they say so. Against 9 binding energies of H, O and small molecules on Ru, Rh and Ir, derived from measurements, the mean absolute error was 0.33 eV (29% of the mean size) in rev-vdW-DF2, 0.49 (43%) in r²SCAN+rVV10, 0.33 (29%) in optB88-vdW and 0.29 (25%) in RPBE. In rev-vdW-DF2, all of them were too strong. RPBE's error is mostly that of NH₃ and two alkanes, which it binds too weakly or not at all. In rev-vdW-DF2, 7 differences between them of over 0.2 eV (0.61 on average) were 25% off, and 100% had the right sign. So rev-vdW-DF2 missed our pass mark (0.2 eV and 25%, with differences under 50% off and 85% right in sign). Trends between faces are barely tested. No measured case had a halogen, a precursor or a large ligand, or was on Mo or a compound."], "members": [{"member": "C49-TiSi₂(021)", "note": "In DFT 1 of its 4 starts didn't stay whole, and the lowest of those became cyclo[CH(Si)CHCHCHCH]* + I*, so this minimum may be a high and short-lived one, whose energy is no guide to how strongly the face binds it.", "rev-vdW-DF2": 3.71, "r²SCAN+rVV10": 4.26, "optB88-vdW": 3.75, "RPBE": 5.78}, {"member": "C54-TiSi₂(111)", "note": "In DFT 1 of its 5 starts didn't stay whole, and the lowest of those became cyclo[CH(Si)CHCHCHCH]* + I*, so this minimum may be a high and short-lived one, whose energy is no guide to how strongly the face binds it.", "rev-vdW-DF2": 4.33, "r²SCAN+rVV10": 5.17, "optB88-vdW": 4.33, "RPBE": 6.18}, {"member": "C54-TiSi₂(131)", "rev-vdW-DF2": 2.77, "r²SCAN+rVV10": 3.52, "optB88-vdW": 2.89, "RPBE": 5.28}, {"member": "CoSi(100)", "rev-vdW-DF2": 2.56, "r²SCAN+rVV10": 3.06, "optB88-vdW": 2.79, "RPBE": 5.08}, {"member": "CoSi₂(110)", "rev-vdW-DF2": 3.47, "r²SCAN+rVV10": 3.9, "optB88-vdW": 3.59, "RPBE": 5.78}, {"member": "CoSi₂(111)", "rev-vdW-DF2": 3.88, "r²SCAN+rVV10": 4.4, "optB88-vdW": 3.92, "RPBE": 6.03}, {"member": "CsCl-type RuSi(110)", "rev-vdW-DF2": 3.03, "r²SCAN+rVV10": 3.7, "optB88-vdW": 3.23, "RPBE": 5.44}, {"member": "HfSi(210)", "note": "In DFT 2 of its 5 starts didn't stay whole, and the lowest of those became cyclo[CH(Si)CHCHCHCH]* + I*, so this minimum may be a high and short-lived one, whose energy is no guide to how strongly the face binds it.", "rev-vdW-DF2": 3.17, "r²SCAN+rVV10": 3.89, "optB88-vdW": 3.14, "RPBE": 5.31}, {"member": "IrSi(011)", "rev-vdW-DF2": 2.44, "r²SCAN+rVV10": 2.74, "optB88-vdW": 2.73, "RPBE": 4.98}, {"member": "MnP-type RhSi(011)", "rev-vdW-DF2": 2.66, "r²SCAN+rVV10": 3.26, "optB88-vdW": 2.78, "RPBE": 5.2}, {"member": "Mo₃Si(110)", "rev-vdW-DF2": 3.48, "r²SCAN+rVV10": 4.21, "optB88-vdW": 3.6, "RPBE": 5.75}, {"member": "Mo₅Si₃(110)", "note": "It is 0.15 eV higher in rev-vdW-DF2 in the lowest pose found with no bond past the usual limit.", "rev-vdW-DF2": 3.2, "r²SCAN+rVV10": 3.77, "optB88-vdW": 3.43, "RPBE": 5.74}, {"member": "NbSi₂(10-12)", "rev-vdW-DF2": 3.61, "r²SCAN+rVV10": 4.34, "optB88-vdW": 3.74, "RPBE": 5.87}, {"member": "NiSi(010)", "rev-vdW-DF2": 2.55, "r²SCAN+rVV10": 2.88, "optB88-vdW": 2.63, "RPBE": 4.84}, {"member": "NiSi(111)", "rev-vdW-DF2": 3.13, "r²SCAN+rVV10": 3.61, "optB88-vdW": 3.26, "RPBE": 5.44}, {"member": "NiSi₂(111)", "rev-vdW-DF2": 3.87, "r²SCAN+rVV10": 4.49, "optB88-vdW": 3.83, "RPBE": 5.89}, {"member": "PtSi(011)", "note": "In DFT 1 of its 4 starts didn't stay whole, and the lowest of those became cyclo[CH(Si)CHCHCHCH]* + I*, so this minimum may be a high and short-lived one, whose energy is no guide to how strongly the face binds it.", "rev-vdW-DF2": 3.14, "r²SCAN+rVV10": 3.6, "optB88-vdW": 3.13, "RPBE": 5.28}, {"member": "ScSi(010)", "note": "In DFT 2 of its 4 starts didn't stay whole, and the lowest of those became cyclo[C(SiHI)CHCHCHCH]*, so this minimum may be a high and short-lived one, whose energy is no guide to how strongly the face binds it.", "rev-vdW-DF2": 3.72, "r²SCAN+rVV10": 4.48, "optB88-vdW": 3.61, "RPBE": 5.29}, {"member": "TaSi₂(10-12)", "rev-vdW-DF2": 3.55, "r²SCAN+rVV10": 4.21, "optB88-vdW": 3.67, "RPBE": 5.81}, {"member": "TiSi(210)", "rev-vdW-DF2": 3.48, "r²SCAN+rVV10": 4.29, "optB88-vdW": 3.46, "RPBE": 5.66}, {"member": "Ti₅Si₃(0001)", "note": "It has no spin in r²SCAN+rVV10, which would make the slab a stronger magnet. Its energy includes rev-vdW-DF2's change with spin less the clean slab's, of -0.04 eV. It had the program's warning on its electronic state: changed order, unconfirmed state. In DFT 3 of its 4 starts didn't stay whole, and the lowest of those became (Cp)* + I* + Si*, so this minimum may be a high and short-lived one, whose energy is no guide to how strongly the face binds it.", "rev-vdW-DF2": 2.6, "r²SCAN+rVV10": 3.31, "optB88-vdW": 2.84, "RPBE": 5.25}, {"member": "hexagonal MoSi₂(10-11)", "rev-vdW-DF2": 3.08, "r²SCAN+rVV10": 3.68, "optB88-vdW": 3.2, "RPBE": 5.3}, {"member": "tetragonal MoSi₂(110)", "note": "In DFT 2 of its 5 starts didn't stay whole, and the lowest of those became cyclo[CH(Si)CHCHCHCH]* + I*, so this minimum may be a high and short-lived one, whose energy is no guide to how strongly the face binds it.", "rev-vdW-DF2": 2.59, "r²SCAN+rVV10": 3.38, "optB88-vdW": 2.77, "RPBE": 5.3}, {"member": "tetragonal MoSi₂(112)", "rev-vdW-DF2": 3.28, "r²SCAN+rVV10": 3.91, "optB88-vdW": 3.32, "RPBE": 5.42}, {"member": "tetragonal WSi₂(112)", "rev-vdW-DF2": 3.12, "r²SCAN+rVV10": 3.79, "optB88-vdW": 3.16, "RPBE": 5.41}, {"member": "δ-Ni₂Si(100)", "rev-vdW-DF2": 2.4, "r²SCAN+rVV10": 2.87, "optB88-vdW": 2.64, "RPBE": 4.8}], "agreement": {"margin": 0.05, "all methods but RPBE": {"on_each_member's_sign": {"agree": 26, "disagree": 0}, "on_each_pair's_order": {"agree": 270, "disagree": 25, "too_close_to_tell": 30}}, "all methods": {"on_each_member's_sign": {"agree": 26, "disagree": 0}, "on_each_pair's_order": {"agree": 240, "disagree": 35, "too_close_to_tell": 50}}, "r²SCAN+rVV10 against rev-vdW-DF2": {"on_each_member's_sign": {"agree": 26, "disagree": 0}, "on_each_pair's_order": {"agree": 284, "disagree": 7, "too_close_to_tell": 34}, "mean_difference": 0.612, "mean_absolute_difference_as_percent_of_the_mean_size": 19.2, "mean_absolute_difference_in_changes_between_members_as_percent_of_their_mean_size": 28.1}, "optB88-vdW against rev-vdW-DF2": {"on_each_member's_sign": {"agree": 26, "disagree": 0}, "on_each_pair's_order": {"agree": 282, "disagree": 10, "too_close_to_tell": 33}, "mean_difference": 0.101, "mean_absolute_difference_as_percent_of_the_mean_size": 3.7, "mean_absolute_difference_in_changes_between_members_as_percent_of_their_mean_size": 19.9}, "RPBE against rev-vdW-DF2": {"on_each_member's_sign": {"agree": 26, "disagree": 0}, "on_each_pair's_order": {"agree": 253, "disagree": 17, "too_close_to_tell": 55}, "mean_difference": 2.28, "mean_absolute_difference_as_percent_of_the_mean_size": 71.6, "mean_absolute_difference_in_changes_between_members_as_percent_of_their_mean_size": 46.7}}}]}